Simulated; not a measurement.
{"formula": "Ni4AuGa", "space_group": "C2/m", "property": "Mössbauer parameters", "of": {"nucleus": "197Au"}, "method": {"name": "r²SCAN", "program": "dft", "known_error": "Those of linear gold(I) were 11 to 38% too small, and those of square-planar gold(III) up to 1.9 mm/s off, most of all where the measured one is near zero. These runs use the DFT code's usual PAW data, as the ground state did."}, "notes": ["The hyperfine field rests on the calculated magnetic order, leaves out its orbital and dipolar parts, which can be as large, and isn't given as a value. It has hardly been tested at this nucleus, and may be several times off.", "Spin–orbit coupling is left out, which can move the gradients at and beside Au. In our tests it moved some heavy elements' by next to nothing, and Bi's in Bi₂Se₃ by over half.", "The gradients are those of the magnetic state, whose order, uneven filling of the orbitals or slight distortion can give a site a gradient or an asymmetry that the structure's symmetry forbids.", "The line was fitted to shifts from −1.47 to +2.45 mm/s, so one outside that range may be further off."], "caution": "The crystal's structure or ground state is in some doubt; see the notes after the results.", "values": {"sites": {"Au": {"isomer_shift_mm_per_s": null, "quadrupole_splitting_mm_per_s": 1.05, "Vzz_1e21_V_per_m2": 9.89, "asymmetry": 0.02, "Vzz_axis": "along c (towards a neighbouring Ga)", "contact_hyperfine_field_T": null}}}, "structure": {"cell": {"a": 8.112, "b": 3.59, "c": 5.261, "beta": 108.51}, "sites": [["Ni", "4i", 0.3256, 0, 0.6554], ["Ni", "4i", 0.3352, 0, 0.1805], ["Au", "2a", 0, 0, 0], ["Ga", "2c", 0, 0, 0.5]], "relaxed_in": "r²SCAN", "starting_structure": "a calculated one from the Alexandria database"}, "ground_state": {"method": "r²SCAN", "program": "dft", "energy_above_hull_meV_per_atom": 105, "magnetic_order": "ferromagnetic"}, "notes_on_the_results": {"notes": ["The parameters are for atoms at rest. Velocities are for the γ ray of 77.3 keV. The splitting has the sign of eQVzz, for the ground level's tabulated quadrupole moment Q of +547 mb (Stone, IAEA, INDC(NDS)-0833, 2021).", "At Au the isomer shift comes out as +3.32 mm/s.", "At Au the calculation gives a contact hyperfine field of −29.8 T, counted as positive along the crystal's net spin moment.", "By Löwdin's projections in the DFT code, Au's d orbitals hold 9.61 electrons, and dxy + dx²−y² − (dxz + dyz)/2 − dz² is +0.04, with z along the axis of Vzz. These counts move charge from anions to cations, so they compare only between sites with like neighbours, and to about 0.03 electron. A positive imbalance makes Vzz more positive, but uneven p orbitals, which aren't counted, often outweigh it.", "The isomer shift is against a source in Pt, from the density at the nucleus by a straight line that is fitted to the measured shifts of 12 sites. It misses those by nearly a fifth of their range, so the shift isn't given as a value.", "The remaining notes are on the crystal's structure and ground state.", "DFT often gives a metal weak moments that the real one lacks, so this one's may not be real."]}, "run_times": {"this_property": ["r²SCAN single point with electric field gradients (6 atoms, 6,084 k-points, spin-polarised): 3.9 min on 16 vCPUs (Intel Xeon).", "r²SCAN single point with electric field gradients on a coarser k-mesh as a check (6 atoms, 2,800 k-points, spin-polarised): 1.8 min on 16 vCPUs (Intel Xeon).", "r²SCAN single point (6 atoms, 1,568 k-points, spin-polarised): 59 s on 16 vCPUs (AMD EPYC).", "Together these used 1.8 vCPU-hours."]}}